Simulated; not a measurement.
{"formula": "LiGaHfBr6", "space_group": "P-31c", "property": "effective masses", "method": {"name": "r²SCAN+rVV10 without spin–orbit coupling or phonons, as the bare bands' conductivity masses, averaged over each edge's carriers at 300 K", "program": "The DFT code and BoltzTraP2 26.3.1", "known_error": "In our tests against HSE06 with spin–orbit coupling, r²SCAN's mean masses were 8% off for the electrons of 12 semiconductors and 13% off for the holes of nine, which were mostly too light."}, "notes": ["A carrier's mass is the harmonic mean over directions.", "The distance to the next band is the least at one k-point, among the states within 0.1 eV of the edge.", "The remaining notes are on the crystal's structure and ground state.", "The gap of a halide in r²SCAN+rVV10 is typically 25 to 35% too narrow, by our tests."], "structure": {"cell": {"a": 6.851, "c": 13.054}, "sites": [["Li", "2c", "1/3", "2/3", 0.25], ["Ga", "2b", 0, 0, 0], ["Hf", "2d", "2/3", "1/3", 0.25], ["Br", "12i", 0.0102, 0.3696, 0.634]], "relaxed_in": "r²SCAN+rVV10", "starting_structure": "a calculated one from the Alexandria database"}, "values": {"electron_mass_mₑ": 0.96, "electron_masses_by_direction_mₑ": {"in the ab plane": 1.1, "along c": 0.79}, "electron_density_of_states_mass_mₑ": 2.1, "effective_density_of_conduction_states_at_300_K_per_cm3": 7.5e+19, "conduction_bottom_at": "M", "distance_to_the_next_conduction_band_eV": 0.21, "hole_mass_mₑ": 0.65, "hole_masses_by_direction_mₑ": {"in the ab plane": 0.69, "along c": 0.58}, "hole_density_of_states_mass_mₑ": 0.62, "effective_density_of_valence_states_at_300_K_per_cm3": 1.2e+19, "valence_top_at": "Γ", "distance_to_the_next_valence_band_eV": 0.63}, "ground_state": {"method": "r²SCAN+rVV10", "program": "dft", "energy_above_hull_meV_per_atom": 42, "magnetic_order": "none"}, "run_times": {"this_property": ["r²SCAN+rVV10 single point with band energies, 5 runs (18 atoms, 32 k-points): from 8 s (bands at 24 k-points) to 57 s (bands at 320 k-points) on 16 vCPUs (Intel Xeon), summing to 2.5 min.", "BoltzTraP2, band interpolation and Boltzmann transport (18 atoms, 8 bands, 246 irreducible k-points): 6 s on 4 vCPUs (AMD EPYC).", "Together these used 41 vCPU-minutes."]}}